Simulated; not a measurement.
{"reaction": "Ti(MeCp)(NH2)3 → Ti(MeCp)(NH2)2 + NH2", "what": "Loss of NH2 from triamido(methylcyclopentadienyl)titanium as a radical, in the gas", "ligands": {"MeCp": "methylcyclopentadienyl", "NH2": "amido"}, "about": "Each species is calculated as one uncharged molecule in vacuum, in its lowest form found, whatever its form in a real solid, liquid or vapour. Molecules are chosen to fill series, and some have never been made.", "series": ["Loss of NH2 from M(MeCp)(NH2)3 as a radical, in the gas", "Loss of X from Ti(MeCp)X3 as a radical, in the gas", "Loss of NH2 from Ti(NH2)3Z as a radical, in the gas"], "method": {"program": "The DFT code, in Gaussian basis sets, with all electrons and scalar relativity (X2C).", "structures": "Shapes, conformers and spins were searched with the learned potential OrbMol-v2. The lowest few of each spin were then relaxed in PBE0-D3(BJ), which also gave the harmonic vibrations. That used x2c-TZVPPall on C and H, and the energies' basis on other atoms.", "energies": "Single points on those structures, each with a search for lower electronic states, in x2c-TZVPPall (quadruple zeta from K on) with added diffuse functions, and with no counterpoise correction. Open shells are unrestricted, and so is a singlet where that lowers it. Each species has the spin that is lowest in ωB97M-V, which is the main method. ωB97M(2) is a double hybrid. Its second-order term can fail badly for a partly filled d shell, above all in the first row.", "CCSD(T)": "On restricted Hartree–Fock orbitals, in x2c-TZVPPall, plus MP2's change on going to x2c-QZVPPall with added diffuse functions. Hf to Hg instead have cc-pwCVTZ-PP and cc-pwCVQZ-PP, with core potentials. The valence is correlated, with any shells just under it, and the rest is frozen. It isn't extrapolated to a complete basis.", "thermal_terms": "An ideal gas at 1 bar, of rigid rotors with PBE0-D3(BJ)'s unscaled harmonic vibrations. The entropy of modes under about 100 cm⁻¹ is damped by Grimme's formula. Only one conformer counts, so entropies and free energies of floppy molecules are rough. All the methods share these terms, and the spin–orbit shift.", "charges_and_bond_orders": "Intrinsic charges and spin populations come from the DFT code's own form of intrinsic atomic orbitals, and bond orders are Wiberg–Mayer indices in similar orbitals.", "spin_orbit_coupling": "Only degenerate radicals' first-order lowering is counted, from their PBE0 orbitals, or for a free atom from the DFT code's built-in PBE atom."}, "check_against_measurements": "This reaction counts as unchecked, as the check had too few cases like it. On 30 measured transition metals' bond enthalpies (nearly all to F, Cl or methyl, and none of them to Zr or Hf), ωB97M-V is off by a mean of 18 kJ/mol (4.8%), and passes the marks that were set beforehand.", "check_of_the_search": "Of 139 random reactions that were searched again, with 2.5 times the effort and other random starts, 0 of 263 species and 2 of 32 saddles came out over 4 kJ/mol lower. The largest fall in a barrier was 41 kJ/mol (13%). The reaction enthalpies moved by a mean of 0.1 kJ/mol (0.04%). That leaves out 1 whose repeat hadn't ended.", "doubts": ["Some of these results are doubtful; see the notes after them."], "products_less_reactants": {"enthalpy_at_298_K_kJ_per_mol": {"ωB97M-V": 298.3, "PBE0-D3(BJ)": 301.9, "r²SCAN-D4": 320.2, "ωB97M(2)": 323.4, "CCSD(T)": 323.9}, "agreement": "The 5 values agree on its sign. They span 26 kJ/mol, or 9% of ωB97M-V's.", "its_parts_kJ_per_mol": {"ωB97M-V electronic energy": 313.0, "spin–orbit shift": 0.0, "PBE0-D3(BJ) zero-point energy": -20.2, "heating to 298 K": 5.6}, "PBE0-D3(BJ)_entropy_at_298_K_J_per_mol_K": 165, "ωB97M-V_Gibbs_energy_at_1_bar_kJ_per_mol": {"298 K": 249, "500 K": 216, "700 K": 184}, "D3(BJ)_dispersion's_part_of_PBE0's_value_kJ_per_mol": 11.0}, "the_broken_bond_in_PBE0-D3(BJ)": {"ligand": "NH2", "distances_Å": {"Ti–N": 1.906}, "bond_order": 1.05, "relaxed_force_constant_N_per_m": 301, "ligand's_intrinsic_charge_e": -0.33, "ligand's_Bader_charge_e": -0.54, "electronic_energy_to_part_the_unrelaxed_fragments_kJ_per_mol": 368, "their_relaxation_afterwards_kJ_per_mol": {"the rest": -48, "the ligand": -3}}, "ceilings_on_the_rate": {"method": "A rough ceiling, as no path was searched: the equilibrium constant, times the rate at which the two products would rejoin if every collision of hard spheres 5 Å across did so, and at most kT/h. A barrier to rejoining, a change of spin or the need to line up makes the real rate lower, perhaps by powers of ten. It's the forward rate alone, in the high-pressure limit, so a small molecule at a reactor's pressure can be far slower, and a surface far faster. The rates aren't checked against measurements, and an error of 10 kJ/mol changes one 8-fold at 300 °C. The methods share their entropies, whose error can be tenfold too, and isn't in the spread.", "200 °C": {"log10_of_the_rate_per_s": {"ωB97M-V": -14.3, "PBE0-D3(BJ)": -14.7, "r²SCAN-D4": -16.7, "ωB97M(2)": -17.1, "CCSD(T)": -17.2}, "spread_across_methods_in_powers_of_ten": 2.8, "in_ωB97M-V": {"set_by": "the products' parting", "ΔH_kJ_per_mol": 298, "log10_of_the_prefactor_of_exp(−ΔH/RT)_per_s": 18.5}}, "300 °C": {"log10_of_the_rate_per_s": {"ωB97M-V": -8.6, "PBE0-D3(BJ)": -9.0, "r²SCAN-D4": -10.6, "ωB97M(2)": -10.9, "CCSD(T)": -11.0}, "spread_across_methods_in_powers_of_ten": 2.3, "in_ωB97M-V": {"set_by": "the products' parting", "ΔH_kJ_per_mol": 297, "log10_of_the_prefactor_of_exp(−ΔH/RT)_per_s": 18.4}}, "400 °C": {"log10_of_the_rate_per_s": {"ωB97M-V": -4.7, "PBE0-D3(BJ)": -4.9, "r²SCAN-D4": -6.4, "ωB97M(2)": -6.6, "CCSD(T)": -6.7}, "spread_across_methods_in_powers_of_ten": 2.0, "in_ωB97M-V": {"set_by": "the products' parting", "ΔH_kJ_per_mol": 296, "log10_of_the_prefactor_of_exp(−ΔH/RT)_per_s": 18.3}}}, "species": [{"species": "Ti(MeCp)(NH2)3", "name": "triamido(methylcyclopentadienyl)titanium", "formula": "C6H13N3Ti", "spin": "singlet", "starts_relaxed": {"by the learned potential": 32, "by DFT, until clearly higher": 3}, "in_PBE0-D3(BJ)": {"bonds_to_the_centre": [{"ligand": "MeCp", "count": 1, "binds": "by 5 of its 5 possible donor atoms", "distances_Å": {"Ti–C": [2.366, 2.381, 2.383, 2.39, 2.427]}, "sum_of_those_bonds'_orders": 1.06, "ligand's_intrinsic_charge_e": -0.36}, {"ligand": "NH2", "count": 3, "distances_Å": {"Ti–N": 1.906}, "bond_order": 1.05, "relaxed_force_constant_N_per_m": 301, "ligand's_intrinsic_charge_e": -0.33}], "angles_degrees": {"MeCp–Ti–N": [114, 115, 118], "N–Ti–N": [102, 104]}, "centre's_charge_e": {"intrinsic": 1.35, "Bader": 2.09}, "dipole_moment_D": 0.43, "highest_filled_level_eV": -6.44, "orbital_gap_eV": 5.94, "zero_point_energy_kJ_per_mol": 493.7, "entropy_at_298_K_J_per_mol_K": 466, "strongest_harmonic_infrared_bands_[cm⁻¹,km/mol]": [[444, 138], [679, 264], [687, 147], [824, 110], [1527, 136]], "atoms_Å": "Ti 0.000 0.000 0.000; C 0.884 2.207 0.252; C 1.878 1.475 -0.436; C 3.267 1.219 0.033; C 1.320 1.077 -1.667; C 0.003 1.589 -1.754; C -0.261 2.297 -0.571; H 0.987 2.622 1.243; H 3.908 2.077 -0.187; H 3.702 0.352 -0.467; H 3.298 1.042 1.109; H 1.809 0.464 -2.409; H -0.680 1.437 -2.574; H -1.192 2.773 -0.309; N -1.111 -1.103 -1.088; H -1.789 -0.843 -1.787; H -0.947 -2.098 -1.126; N -1.089 0.286 1.536; H -1.076 1.043 2.201; H -1.903 -0.291 1.692; N 1.315 -1.237 0.602; H 1.196 -1.713 1.484; H 2.244 -1.409 0.249"}}, {"species": "Ti(MeCp)(NH2)2", "name": "diamido(methylcyclopentadienyl)titanium", "formula": "C6H11N2Ti", "spin": "doublet", "⟨S²⟩_in_ωB97M-V": 0.753, "starts_relaxed": {"by the learned potential": 32, "by DFT, until clearly higher": 3}, "in_PBE0-D3(BJ)": {"bonds_to_the_centre": [{"ligand": "MeCp", "count": 1, "binds": "by 5 of its 5 possible donor atoms", "distances_Å": {"Ti–C": [2.355, 2.356, 2.367, 2.368, 2.371]}, "sum_of_those_bonds'_orders": 1.06, "ligand's_intrinsic_charge_e": -0.42}, {"ligand": "NH2", "count": 2, "distances_Å": {"Ti–N": 1.919}, "bond_order": 0.98, "relaxed_force_constant_N_per_m": 291, "ligand's_intrinsic_charge_e": -0.4}], "angles_degrees": {"MeCp–Ti–N": [121, 122], "N–Ti–N": [117]}, "centre's_charge_e": {"intrinsic": 1.23, "Bader": 1.77}, "centre's_intrinsic_spin_population": 1.06, "dipole_moment_D": 0.42, "highest_filled_level_eV": -4.92, "orbital_gap_eV": 4.15, "zero_point_energy_kJ_per_mol": 423.1, "entropy_at_298_K_J_per_mol_K": 436, "strongest_harmonic_infrared_bands_[cm⁻¹,km/mol]": [[480, 178], [637, 109], [695, 149], [812, 105], [1534, 66]], "atoms_Å": "Ti 0.000 0.000 0.000; C 1.686 1.621 0.273; C 2.155 0.703 -0.697; C 3.360 -0.167 -0.580; C 1.287 0.787 -1.811; C 0.311 1.771 -1.541; C 0.558 2.287 -0.254; H 2.129 1.791 1.244; H 4.247 0.351 -0.953; H 3.248 -1.083 -1.162; H 3.554 -0.441 0.458; H 1.369 0.205 -2.717; H -0.505 2.048 -2.191; H -0.034 3.030 0.258; N 0.694 -1.709 0.532; H 1.628 -2.090 0.494; H 0.087 -2.415 0.930; N -1.878 0.301 0.260; H -2.456 1.102 0.060; H -2.469 -0.416 0.664"}}, {"species": "NH2", "name": "aminyl radical", "formula": "H2N", "smiles": "[NH2]", "spin": "doublet", "⟨S²⟩_in_ωB97M-V": 0.753}], "notes_on_the_results": {"doubts": ["ωB97M-V's reaction energy is 26 kJ/mol below CCSD(T)'s 339 (both electronic), so the main value is unsure."]}, "run_times": ["search over shapes, conformers and spins, with the learned potential OrbMol-v2, 3 runs (3 to 23 atoms): 13 to 196 s each on 4 vCPUs (AMD EPYC).", "PBE0-D3(BJ) relaxations and vibrations, in the DFT code, 2 runs (20 to 23 atoms): 687 to 780 s each on 8 vCPUs (AMD EPYC).", "single points in four functionals, with PBE0's charges and bond orders, in the DFT code, 2 runs (20 to 23 atoms): 192 to 286 s each on 8 vCPUs (AMD EPYC).", "PBE0-D3(BJ) relaxations and vibrations, in the DFT code (3 atoms): 11 s on 4 vCPUs (AMD EPYC).", "single points in four functionals, with PBE0's charges and bond orders, in the DFT code (3 atoms): 13 s on 4 vCPUs (AMD EPYC).", "CCSD(T) in a triple-zeta basis, and MP2 in a quadruple-zeta one, in the DFT code, 2 runs (20 to 23 atoms): 32 to 63 s each on one H200.", "CCSD(T) in a triple-zeta basis, and MP2 in a quadruple-zeta one, in the DFT code (3 atoms): 6 s on 4 vCPUs (AMD EPYC).", "PBE0-D3(BJ) single points of the two unrelaxed fragments, in the DFT code (20 atoms): 22 s on 8 vCPUs (AMD EPYC)."]}